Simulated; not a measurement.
{"formula": "Na2LuF6", "space_group": "P1", "property": "electric field gradients and quadrupole couplings", "method": {"name": "r²SCAN", "program": "dft", "known_error": "In our tests on 74 crystals, none a known magnet or with a U, 83 quadrupole couplings lay typically 10% from the measured ones, but small ones can be far off, and in four salts with nearly degenerate d orbitals Fe's Mössbauer splittings were mostly 1.6 to 3 times too large."}, "notes": ["The gradients are for atoms at rest. Vzz is the tensor's principal value of largest size. A coupling is the size of eQVzz/h, for the isotope's tabulated quadrupole moment Q (Stone, IAEA, INDC(NDS)-0833, 2021). A site's number counts its element's sites in the structure's order.", "Spin–orbit coupling is left out, which can move the gradients at and beside Lu. In our tests it moved some heavy elements' by next to nothing, and Bi's in Bi₂Se₃ by over half.", "The gradients are those of the magnetic state, whose order, uneven filling of the orbitals or slight distortion can give a site a gradient or an asymmetry that the structure's symmetry forbids. Where it makes a site's atoms differ, the largest is given. An NQR line leaves out the hyperfine field of that order, which would split it.", "The remaining notes are on the crystal's structure and ground state.", "r²SCAN puts Lu's filled 4f levels above fluorine's 2p band, so a fluoride's gap can be too narrow in r²SCAN. In our tests two Lu fluorides' gaps lay 1.2 to 1.3 eV under those with Y in place of Lu, against 0.2 to 0.3 in HSE06.", "Where the moments lie on non-metals, the gap in r²SCAN can be far narrower than a hybrid functional's.", "r²SCAN can choose the wrong magnetic order, or give one to a crystal that really has none."], "caution": "Some of these results are doubtful; see the notes after them.", "values": {"sites": {"Na1": {"Vzz_1e21_V_per_m2": -0.68, "asymmetry": 0.96, "Vzz_axis": "at 31° to its shortest bond (to F)", "isotope": "23Na", "quadrupole_coupling_size_MHz": 1.7, "highest_NQR_line_MHz": 0.974}, "Na2": {"Vzz_1e21_V_per_m2": -0.71, "asymmetry": 0.71, "Vzz_axis": "at 29° to its shortest bond (to F)", "isotope": "23Na", "quadrupole_coupling_size_MHz": 1.78, "highest_NQR_line_MHz": 0.962}, "Lu": {"Vzz_1e21_V_per_m2": -9.56, "asymmetry": 0.79, "isotope": "175Lu", "quadrupole_coupling_size_MHz": 807, "highest_NQR_line_MHz": 161}, "F1": {"Vzz_1e21_V_per_m2": -4.31, "asymmetry": 0.43}, "F2": {"Vzz_1e21_V_per_m2": -4.67, "asymmetry": 0.9}, "F3": {"Vzz_1e21_V_per_m2": 2.24, "asymmetry": 0.61}, "F4": {"Vzz_1e21_V_per_m2": 23.7, "asymmetry": 0.26}, "F5": {"Vzz_1e21_V_per_m2": 19.9, "asymmetry": 0.18}, "F6": {"Vzz_1e21_V_per_m2": -4.5, "asymmetry": 0.47}}}, "structure": {"cell": {"a": 3.455, "b": 5.719, "c": 6.051, "alpha": 63.51, "beta": 87.04, "gamma": 86.36}, "sites": [["Na", "1a", 0, 0, 0], ["Na", "1a", 0.0267, 0.364, 0.2706], ["Lu", "1a", 0.4929, 0.6259, 0.6581], ["F", "1a", 0.0139, 0.3904, 0.6394], ["F", "1a", 0.4751, 0.6718, 0.2764], ["F", "1a", 0.4953, 0.2779, 0.0091], ["F", "1a", 0.5471, 0.0584, 0.5626], ["F", "1a", 0.9728, 0.9085, 0.4094], ["F", "1a", 0.9874, 0.6837, 0.873]], "relaxed_in": "r²SCAN", "starting_structure": "a guess, made by putting other elements into another crystal's structure, and relaxing or resizing it with learned potentials"}, "ground_state": {"method": "r²SCAN", "program": "dft", "energy_above_hull_meV_per_atom": 44, "magnetic_order": "antiferromagnetic", "kind_of_order_is_decided_in_this_method": false}, "notes_on_the_results": {"notes": ["Where the asymmetry is near 1, Vzz's sign and axis say little.", "The remaining notes are on the crystal's structure and ground state.", "The crystal's relaxation began in space group P321 with 9 atoms in the primitive cell, and didn't keep that symmetry.", "Against the structure on which the magnetic orders were first compared, the lowest one's relaxation strains the crystal by up to 6.1% and shifts atoms by up to 0.40 Å."]}, "run_times": {"this_property": ["r²SCAN single point with electric field gradients (36 atoms, 288 k-points, spin-polarised): 5.2 min on 16 vCPUs (Intel Xeon)."]}}